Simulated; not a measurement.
{"formula": "Eu3Pd2P4", "space_group": "C2/m", "property": "electric field gradients and quadrupole couplings", "method": {"name": "r²SCAN", "program": "dft", "known_error": "In our tests on 74 crystals, none a known magnet or with a U, 83 quadrupole couplings lay typically 10% from the measured ones, but small ones can be far off, and in four salts with nearly degenerate d orbitals Fe's Mössbauer splittings were mostly 1.6 to 3 times too large."}, "notes": ["The gradients are for atoms at rest. Vzz is the tensor's principal value of largest size. A coupling is the size of eQVzz/h, for the isotope's tabulated quadrupole moment Q (Stone, IAEA, INDC(NDS)-0833, 2021). A site's number counts its element's sites in the structure's order.", "Spin–orbit coupling is left out, which can move the gradients at and beside Eu. In our tests it moved some heavy elements' by next to nothing, and Bi's in Bi₂Se₃ by over half.", "We haven't compared a gradient at Eu with measurement, so the known error doesn't cover it.", "The gradients are those of the magnetic state, whose order, uneven filling of the orbitals or slight distortion can give a site a gradient or an asymmetry that the structure's symmetry forbids. Where it makes a site's atoms differ, the largest is given. An NQR line leaves out the hyperfine field of that order, which would split it.", "The remaining notes are on the crystal's structure and ground state.", "r²SCAN puts Eu's filled 4f levels too high, which narrows the gap of a compound of divalent Eu or closes it, and its volume can be 5% too small.", "r²SCAN can choose the wrong magnetic order in a metal."], "caution": "Some of these results are doubtful; see the notes after them.", "structure": {"cell": {"a": 10.836, "b": 4.217, "c": 8.075, "beta": 98.87}, "sites": [["Eu", "2a", 0, 0, 0], ["Eu", "4i", 0.3347, 0, 0.3297], ["Pd", "4i", 0.3888, 0, 0.7209], ["P", "4i", 0.0565, 0, 0.3924], ["P", "4i", 0.2782, 0, 0.9493]], "relaxed_in": "r²SCAN", "starting_structure": "a guess, made by putting other elements into another crystal's structure, and relaxing or resizing it with learned potentials"}, "values": {"sites": {"Eu1": {"Vzz_1e21_V_per_m2": -5.44, "asymmetry": 0.01, "Vzz_axis": "at 73° to its shortest bond (to P)", "isotope": "151Eu", "quadrupole_coupling_size_MHz": 119, "highest_NQR_line_MHz": 35.6}, "Eu2": {"Vzz_1e21_V_per_m2": 5.86, "asymmetry": 0.65, "Vzz_axis": "along b", "isotope": "151Eu", "quadrupole_coupling_size_MHz": 128, "highest_NQR_line_MHz": 35.9}, "Pd": {"Vzz_1e21_V_per_m2": null}, "P1": {"Vzz_1e21_V_per_m2": 7.94, "asymmetry": 0.46}, "P2": {"Vzz_1e21_V_per_m2": 10.8, "asymmetry": 0.41}}}, "ground_state": {"method": "r²SCAN", "program": "dft", "energy_above_hull_meV_per_atom": 0, "magnetic_order": "ferromagnetic", "kind_of_order_is_decided_in_this_method": false}, "notes_on_the_results": {"notes": ["In 10²¹ V/m², Vzz comes out as +13.4 (asymmetry 0.05) at Pd. That isn't given as a value, since it's what is left of large parts that cancel, on which our codes have disagreed.", "At P1 and P2, a coarser mesh of k-points may change the gradient by up to a quarter, or by 0.04 × 10²¹ V/m² where it is small.", "The remaining notes are on the crystal's structure and ground state.", "The magnetic order is undecided, since the lowest states are too close to rank with confidence."]}, "run_times": {"this_property": ["r²SCAN single point with electric field gradients, 2 runs (9 atoms, spin-polarised): 2.5 min (1,080 k-points) and 3.2 min (2,430 k-points) on 16 vCPUs (Intel Xeon)."]}}